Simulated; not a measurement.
{"series": "A molecule breaks one of a surface atom's bonds (the etchant: H₂S; the proton's relay: none; the surface: β-Si₃N₄(0001) with 6.0 NH₂ and 6.0 NH per nm²; the site: 1; the atom's end groups at first: F; the kind of bond: one to the solid; the earlier steps' gas: HF)", "what_changes": "the number of earlier steps on that atom", "about": "These values are gathered from the members' own records, and the series may have further members that aren't given here. A pair of members is compared in the methods that have both. The methods disagree on it if two put it in opposite orders, each by more than any stated margin, and it's otherwise too close to tell if one is within that margin. Signs are counted likewise. A percentage is null where the mean size is within the margin. Agreement between methods doesn't show that they're right.", "quantities": [{"quantity": "the barrier from the lowest earlier minimum on the surface to the saddle, in eV"}, {"quantity": "the largest rise on the whole way from the reactants to the products, any desorption included, in eV"}, {"quantity": "the saddle's energy from the gas, in eV"}, {"quantity": "the adsorption energy, in eV", "methods_and_checks": [{"for": ["0, (*N)₂(*NH)SiF, bond to *NH (a back bond)", "2, (*N)SiF₃, bond to *N (a back bond)"], "about": "Plane-wave PAW DFT on slabs in VASP 6.6.1, with no zero-point terms. A learned potential proposed the structures, r²SCAN+rVV10 converged them, and any other method is a single point on those. Where 17 saddles from the same search were set against experiments, mostly for small molecules on silicon and metals, r²SCAN+rVV10's energy from the gas was off by 0.38 eV on average (70% of their mean size), and too low in 16. Against seven measured activation energies of eliminations from silanes, halodisilanes and germanes in the gas, r²SCAN+rVV10 with zero-point terms was off by 0.18 eV on average (8%), and missed our mark on the changes between like reactions (0.28 eV off, or about 100% of their mean size). On those molecules ωB97M-V (7%) and CCSD(T) (5%) met our marks. The highest step of one atom's removal didn't predict the measured activation energies of eight whole etches of Si and SiO₂, and missed our mark. Three of those, all by halogens or their atoms, had a stage for which no path to a stable product was found, and the other five were off by 0.8 eV on average (about 80%). These checks, and any counts of repeated searches, are from calculations in our DFT code, another code. The quickest 26 of 28 steps that were searched afresh in both codes had the same sort of outcome, though in one a search found only a part of the path. Their r²SCAN+rVV10 barriers and other energies differed by a mean 0.018 eV (under 2%), and by at most 0.05 eV but for two reaction energies (0.13 and 0.28 eV), whose searches probably found different products. The other 2 weren't compared. RPBE has no dispersion term, so can put a state that dispersion binds, as it does a large adsorbed molecule, far too high. The methods' agreement is therefore also counted without it. A value “on a cluster” is a hybrid's on the slab, corrected to the named method on a cluster that is cut from it, and so isn't independent of that hybrid's."}, {"for": ["1, (*N)₂SiF₂, bond to *N (a back bond)"], "about": "Plane-wave PAW DFT on slabs in VASP 6.6.1, with no zero-point terms. A learned potential proposed the structures, r²SCAN+rVV10 converged them, and any other method is a single point on those. Where 17 saddles from the same search were set against experiments, mostly for small molecules on silicon and metals, r²SCAN+rVV10's energy from the gas was off by 0.38 eV on average (70% of their mean size), and too low in 16. Against seven measured activation energies of eliminations from silanes, halodisilanes and germanes in the gas, r²SCAN+rVV10 with zero-point terms was off by 0.18 eV on average (8%), and missed our mark on the changes between like reactions (0.28 eV off, or about 100% of their mean size). On those molecules ωB97M-V (7%) and CCSD(T) (5%) met our marks. The highest step of one atom's removal didn't predict the measured activation energies of eight whole etches of Si and SiO₂, and missed our mark. Three of those, all by halogens or their atoms, had a stage for which no path to a stable product was found, and the other five were off by 0.8 eV on average (about 80%). These checks, and any counts of repeated searches, are from calculations in our DFT code, another code. The quickest 26 of 28 steps that were searched afresh in both codes had the same sort of outcome, though in one a search found only a part of the path. Their r²SCAN+rVV10 barriers and other energies differed by a mean 0.018 eV (under 2%), and by at most 0.05 eV but for two reaction energies (0.13 and 0.28 eV), whose searches probably found different products. The other 2 weren't compared. RPBE has no dispersion term, so can put a state that dispersion binds, as it does a large adsorbed molecule, far too high. The methods' agreement is therefore also counted without it."}], "agreement": {"margin": 0.03, "all methods but CCSD(T) on a cluster and RPBE and ωB97M-V on a cluster": {"on_each_pair's_order": {"agree": 2, "disagree": 0, "too_close_to_tell": 1}}, "all methods": {"on_each_pair's_order": {"agree": 1, "disagree": 0, "too_close_to_tell": 2}}, "HSE06-D3(BJ) against r²SCAN+rVV10": {"on_each_pair's_order": {"agree": 2, "disagree": 0, "too_close_to_tell": 1}, "mean_difference": -0.0167, "mean_absolute_difference_as_percent_of_the_mean_size": 4.5}, "rev-vdW-DF2 against r²SCAN+rVV10": {"on_each_pair's_order": {"agree": 3, "disagree": 0}, "mean_difference": 0.0367, "mean_absolute_difference_as_percent_of_the_mean_size": 10.0}, "RPBE against r²SCAN+rVV10": {"on_each_pair's_order": {"agree": 2, "disagree": 0, "too_close_to_tell": 1}, "mean_difference": 0.37, "mean_absolute_difference_as_percent_of_the_mean_size": 100.9}, "CCSD(T) on a cluster against r²SCAN+rVV10": {"on_each_pair's_order": {"agree": 1, "disagree": 0}, "mean_difference": 0.015, "mean_absolute_difference_as_percent_of_the_mean_size": 4.4}, "ωB97M-V on a cluster against r²SCAN+rVV10": {"on_each_pair's_order": {"agree": 1, "disagree": 0}, "mean_difference": 0.01, "mean_absolute_difference_as_percent_of_the_mean_size": 2.9}}}, {"quantity": "the reaction energy, in eV", "methods_and_checks": [{"for": ["0, (*N)₂(*NH)SiF, bond to *NH (a back bond)", "2, (*N)SiF₃, bond to *N (a back bond)"], "about": "Plane-wave PAW DFT on slabs in VASP 6.6.1, with no zero-point terms. A learned potential proposed the structures, r²SCAN+rVV10 converged them, and any other method is a single point on those. Where 17 saddles from the same search were set against experiments, mostly for small molecules on silicon and metals, r²SCAN+rVV10's energy from the gas was off by 0.38 eV on average (70% of their mean size), and too low in 16. Against seven measured activation energies of eliminations from silanes, halodisilanes and germanes in the gas, r²SCAN+rVV10 with zero-point terms was off by 0.18 eV on average (8%), and missed our mark on the changes between like reactions (0.28 eV off, or about 100% of their mean size). On those molecules ωB97M-V (7%) and CCSD(T) (5%) met our marks. The highest step of one atom's removal didn't predict the measured activation energies of eight whole etches of Si and SiO₂, and missed our mark. Three of those, all by halogens or their atoms, had a stage for which no path to a stable product was found, and the other five were off by 0.8 eV on average (about 80%). These checks, and any counts of repeated searches, are from calculations in our DFT code, another code. The quickest 26 of 28 steps that were searched afresh in both codes had the same sort of outcome, though in one a search found only a part of the path. Their r²SCAN+rVV10 barriers and other energies differed by a mean 0.018 eV (under 2%), and by at most 0.05 eV but for two reaction energies (0.13 and 0.28 eV), whose searches probably found different products. The other 2 weren't compared. RPBE has no dispersion term, so can put a state that dispersion binds, as it does a large adsorbed molecule, far too high. The methods' agreement is therefore also counted without it. A value “on a cluster” is a hybrid's on the slab, corrected to the named method on a cluster that is cut from it, and so isn't independent of that hybrid's."}, {"for": ["1, (*N)₂SiF₂, bond to *N (a back bond)"], "about": "Plane-wave PAW DFT on slabs in VASP 6.6.1, with no zero-point terms. A learned potential proposed the structures, r²SCAN+rVV10 converged them, and any other method is a single point on those. Where 17 saddles from the same search were set against experiments, mostly for small molecules on silicon and metals, r²SCAN+rVV10's energy from the gas was off by 0.38 eV on average (70% of their mean size), and too low in 16. Against seven measured activation energies of eliminations from silanes, halodisilanes and germanes in the gas, r²SCAN+rVV10 with zero-point terms was off by 0.18 eV on average (8%), and missed our mark on the changes between like reactions (0.28 eV off, or about 100% of their mean size). On those molecules ωB97M-V (7%) and CCSD(T) (5%) met our marks. The highest step of one atom's removal didn't predict the measured activation energies of eight whole etches of Si and SiO₂, and missed our mark. Three of those, all by halogens or their atoms, had a stage for which no path to a stable product was found, and the other five were off by 0.8 eV on average (about 80%). These checks, and any counts of repeated searches, are from calculations in our DFT code, another code. The quickest 26 of 28 steps that were searched afresh in both codes had the same sort of outcome, though in one a search found only a part of the path. Their r²SCAN+rVV10 barriers and other energies differed by a mean 0.018 eV (under 2%), and by at most 0.05 eV but for two reaction energies (0.13 and 0.28 eV), whose searches probably found different products. The other 2 weren't compared. RPBE has no dispersion term, so can put a state that dispersion binds, as it does a large adsorbed molecule, far too high. The methods' agreement is therefore also counted without it."}], "agreement": {"margin": 0.03, "all methods but CCSD(T) on a cluster and RPBE and ωB97M-V on a cluster": {"on_each_pair's_order": {"agree": 3, "disagree": 0}}, "all methods": {"on_each_pair's_order": {"agree": 3, "disagree": 0}}, "HSE06-D3(BJ) against r²SCAN+rVV10": {"on_each_pair's_order": {"agree": 3, "disagree": 0}, "mean_difference": 0.00667, "mean_absolute_difference_as_percent_of_the_mean_size": 5.0}, "rev-vdW-DF2 against r²SCAN+rVV10": {"on_each_pair's_order": {"agree": 3, "disagree": 0}, "mean_difference": 0.0, "mean_absolute_difference_as_percent_of_the_mean_size": 7.0}, "RPBE against r²SCAN+rVV10": {"on_each_pair's_order": {"agree": 3, "disagree": 0}, "mean_difference": 0.0567, "mean_absolute_difference_as_percent_of_the_mean_size": 71.9}, "CCSD(T) on a cluster against r²SCAN+rVV10": {"on_each_pair's_order": {"agree": 1, "disagree": 0}, "mean_difference": 0.07, "mean_absolute_difference_as_percent_of_the_mean_size": 11.8}, "ωB97M-V on a cluster against r²SCAN+rVV10": {"on_each_pair's_order": {"agree": 1, "disagree": 0}, "mean_difference": 0.065, "mean_absolute_difference_as_percent_of_the_mean_size": 9.6}}}]}